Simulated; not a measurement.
{"formula": "Li3Zn2SbO6", "space_group": "C2/m", "property": "point defect", "of": {"defect": "Sb on Zn's site"}, "method": {"name": "HSE06 supercell at one k-point, with the atoms held where r²SCAN left them after a search in PBEsol, and corrected for its size", "program": "VASP 6.6.1, with our DFT code for the band gap and the permittivities, and pydefect 0.10.1 for the correction"}, "notes": ["Charges from +3 to +1 were calculated, in a supercell of 96 atoms whose images lie 10.4 Å apart. There, at one mean-value k-point, away from Γ, VASP relaxed eleven defect structures with PBEsol, and then, with r²SCAN, the best at each charge that the defect held. A relaxation stops, often at its first step in the second functional, once it is predicted to gain under 4 meV more in the first or 8 meV in the second, and that gain is counted. One that runs out of steps may have up to 50 meV left. The size correction (after Kumagai and Oba) uses a static permittivity of 14 to 25 by axis.", "VASP then ran HSE06 on three of the defect's structures and on the perfect cell, with the atoms held. Those are the states that were stable in r²SCAN or might become so, and the hybrid hasn't tested any other charge. The valence-band top is the perfect cell's highest level, moved by r²SCAN's step from its k-point to the true top, and the gap of 4.5 eV is HSE06's by our DFT code. These values leave out spin–orbit coupling, which hardly changes the ground state's gap.", "Only the nearest neighbours are listed, so longer bonds may be left out.", "The remaining notes are on the crystal's structure and ground state.", "The gap in r²SCAN is typically 20 to 30% too narrow, by our tests."], "caution": "Some of these results are doubtful; see the notes after them.", "structure": {"cell": {"a": 5.246, "b": 9.035, "c": 5.181, "beta": 110.21}, "sites": [["Li", "2a", 0, 0, 0], ["Li", "4g", 0, 0.329, 0], ["Zn", "4h", 0, 0.1664, 0.5], ["Sb", "2d", 0, 0.5, 0.5], ["O", "4i", 0.263, 0, 0.7284], ["O", "8j", 0.235, 0.3425, 0.7356]], "relaxed_in": "r²SCAN", "starting_structure": "a calculated one from the Materials Project"}, "values": {"host_band_gap_eV": 4.55, "stable_charges": null, "transition_levels": [{"charges": "+3/+1", "above_valence_band_eV": 2.92, "below_conduction_band_eV": 1.63}, {"charges": "+1/0", "above_valence_band_eV": null, "below_conduction_band_eV": null}]}, "ground_state": {"method": "r²SCAN", "program": "our DFT code", "energy_above_hull_meV_per_atom": 13, "magnetic_order": "none"}, "notes_on_the_results": {"notes": ["The study in r²SCAN has these doubts. No charge more negative than +1 was calculated. The defect may rearrange again to take more carriers, so which of those are stable isn't known. The hybrid ran only on its structures, so a level beside a charge of 0 isn't settled here either.", "As the Fermi level rises through the gap, the defect's charge seems to go from +3 to +1, then 0. (+3/+1) lies 2.92 eV above the valence-band top and 1.63 eV below the conduction-band bottom. It takes more than one electron at once (negative U), and there the charge +2 lies 0.37 eV higher. (+1/0) is shallow: no supercell had that charge, and a hydrogen-like model with a calculated band mass of 0.43 free-electron masses binds it by roughly 0.017 eV. No negative state was found to be stable in the gap.", "Counting from the valence-band top, the study from r²SCAN's energies, in the same gap, has (+3/+1) at 2.89 eV; (+1/0) shallow, about 0.017 eV from the conduction-band bottom by a hydrogen-like model. Not all of that study's levels are settled.", "At a charge of +3, it has 6 O at 1.99 Å, where Zn had 6 O at 2.11 to 2.14 Å. At a charge of +1, it has 6 O at 2.19 to 2.29 Å, where Zn had 6 O at 2.11 to 2.14 Å.", "No run was made at a charge of 0, so a deeper state there isn't ruled out. No run was made at a negative charge, since the search stops where PBEsol shows no level of the defect's own for more electrons, so such a state isn't ruled out. No search was made for a distortion that traps its electron on the host's atoms, and one so light is taken to stay free.", "HSE06 often makes so wide a gap too narrow, by a few tenths of an eV or, in the widest, by over 2 eV, so levels may lie further from one edge or both than is given, and one just inside the true gap may be missed."], "on_the_method": {"known_error": "This sort of defect wasn't checked systematically, but donors' levels deeper than 0.1 eV were 0.3 eV from measured ones on average, and anion vacancies' 0.5 eV."}}, "run_times": {"this_property": ["Our DFT code, r²SCAN single point (12 atoms, 100 k-points): 9 s on 4 vCPUs (AMD EPYC).", "Our DFT code, HSE06 single point with band energies (12 atoms, 40 k-points, bands at 2 k-points): 23 s on 16 vCPUs (AMD EPYC).", "Our DFT code, r²SCAN single point with band energies (12 atoms, 180 k-points, bands at 4 k-points): 12 s on 4 vCPUs (AMD EPYC).", "Our DFT code, r²SCAN DFPT Γ-point phonons, permittivity and Born charges with their ground state (12 atoms, 100 k-points, further k-points of its own for the field's response): 21 s on 16 vCPUs (AMD EPYC).", "pydefect, finite-size charge corrections, 17 runs: 2 to 4 s each on 4 vCPUs, summing to 40 s.", "Its runs, timed or not, include those on the perfect crystal, and the semilocal search for the defect's structures."]}}